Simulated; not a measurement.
{"formula": "Rb2MgF4", "space_group": "I4/mmm", "property": "orbital make-up of the electronic states", "method": {"name": "r²SCAN, with Löwdin's projections of the states", "program": "our DFT code", "known_error": "In our tests on 61 crystals, our DFT code and VASP agreed within 0.05 eV on a centre and 1 point on a share nine times in ten, but another choice of orbitals often changes a share by 10 to 60% of itself, and typically moves a centre by 0.1 eV, or by 0.3 for an early metal's d and 0.7 for a metal's p."}, "notes": ["Our DFT code projects the states on free atoms' orbitals, made orthogonal by Löwdin's method, and our own script averages over energy, so counts and shares are approximate.", "A shell's centre is the mean energy of the middle 80% of its filled states, over all its element's atoms, and its marks are the means around their 10% and 90% points. Its count includes its share of the bonds, so a formally empty shell has one too.", "What a shell has below the lowest energy that is counted, as in the 2s bands of N, O and F, is left out, so its count can be short.", "Energies are from the valence-band top, and states are counted down to −12 eV, or −17 for Rb 4p. A shell may have gaps between its marks, so its centre is a mean and needn't be a level. Weight in a distant band can pull a mark far out, and the centre too.", "The shares of the highest filled and the lowest empty state are means over any states that are degenerate with them. Those within 0.3 eV can differ, since a flatter band nearby can outweigh that state.", "These states are calculated without spin–orbit coupling, which would split Rb 4p.", "The remaining notes are on the crystal's structure and ground state.", "The gap of a halide in r²SCAN is typically 25 to 35% too narrow, by our tests."], "caution": "Some of these results are doubtful; see the notes after them.", "values": {"filled_shells": {"Rb 4p": {"electrons_per_atom": 6.0, "centre_eV": -6.91, "lower_mark_eV": -7.2, "upper_mark_eV": -6.6}, "F 2p": {"electrons_per_atom": 5.8, "centre_eV": -0.87, "lower_mark_eV": -2.2, "upper_mark_eV": -0.2}}, "shares_within_0.3_eV_of_the_valence_band_top_percent": {"F 2p": 98, "the rest": 2}, "shares_within_0.3_eV_of_the_conduction_band_bottom_percent": {"F 2p": 1, "the rest": 99}, "shares_of_the_highest_filled_state_percent": {"F 2p": 99, "the rest": 1}, "shares_of_the_lowest_empty_state_percent": {"the rest": 100}}, "structure": {"cell": {"a": 4.052, "c": 13.791}, "sites": [["Rb", "4e", 0, 0, 0.3513], ["Mg", "2a", 0, 0, 0], ["F", "4c", 0, 0.5, 0], ["F", "4e", 0, 0, 0.1446]], "relaxed_in": "r²SCAN", "starting_structure": "a calculated one from the Materials Project"}, "ground_state": {"method": "r²SCAN", "program": "our DFT code", "energy_above_hull_meV_per_atom": 0, "magnetic_order": "none"}, "notes_on_the_results": {"notes": ["The highest energy at which Rb 4p holds most of the states is −6.62 eV, and the next band begins 3.30 eV above that.", "The rest of the states lies in shells that aren't named, such as most elements' outer s, or in no orbital, as between the atoms. At the conduction-band bottom it is so large that the named shells are a poor description. Most metals' empty p shells aren't projected on, so their neighbours' counts and shares take in part of that weight."]}, "run_times": {"this_property": ["Our DFT code, r²SCAN single point with density of states (7 atoms, 7×7×7 k-mesh, 14×14×14 k-mesh for the density of states): 8 s on 16 vCPUs (AMD EPYC)."]}}